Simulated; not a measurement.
{"series": "The ions of M(MeCp)(CO), in the gas", "what_changes": "the central atom, M", "about": "These values are gathered from the members' own records, and the series may have further members that aren't given here. A pair of members is compared in the methods that have both. The methods disagree on it if two put it in opposite orders, each by more than any stated margin, and it's otherwise too close to tell if one is within that margin. Signs are counted likewise. A percentage is null where the mean size is within the margin. Agreement between methods doesn't show that they're right.", "quantities": [{"quantity": "the vertical ionisation energy, in eV", "methods_and_checks": ["Single points in PySCF, in a triple-zeta basis with diffuse functions (quadruple zeta for CCSD(T)), on ωB97X-D3(BJ) structures, with a shared spin–orbit shift and, unless the value is vertical, zero-point energy. A member may never have been made. The check that follows covers only the members that are marked as within it. On 24 measured vertical ionisation energies of transition metals' compounds (d⁰ and d¹⁰ halides and oxides, metallocenes and two carbonyls), ωB97M-V is off by a mean of 0.22 eV (2.3%), which passes the limit of 5% that was set beforehand, as do its trends."], "members": [{"member": "Mo(MeCp)(CO)", "note": "It's within the check. The sextet of Mo(MeCp)(CO) lies too close to its doublet to be sure of its spin. In the reference determinant of B2GP-PLYP-D3(BJ), Mo(MeCp)(CO) is a mixture of spins (⟨S²⟩ is 0.92, against 0.75 for a pure doublet), which makes B2GP-PLYP-D3(BJ) less sure.", "ωB97M-V": 6.49, "PBE0-D3(BJ)": 6.47, "r²SCAN-D4": 6.46, "B2GP-PLYP-D3(BJ)": 6.56, "CCSD(T)": 6.6}, {"member": "Mn(MeCp)(CO)", "note": "In the reference determinant of CCSD(T), Mn(MeCp)(CO) is a mixture of spins (⟨S²⟩ is 6.59, against 6.00 for a pure quintet), which makes CCSD(T) and B2GP-PLYP-D3(BJ) less sure.", "ωB97M-V": 6.46, "PBE0-D3(BJ)": 6.45, "r²SCAN-D4": 6.53, "B2GP-PLYP-D3(BJ)": 6.14, "CCSD(T)": 6.34}, {"member": "Co(MeCp)(CO)", "note": "It's within the check. In the reference determinant of B2GP-PLYP-D3(BJ), Co(MeCp)(CO) is a mixture of spins (⟨S²⟩ is 2.17, against 2.00 for a pure triplet), which makes B2GP-PLYP-D3(BJ) less sure.", "ωB97M-V": 7.34, "PBE0-D3(BJ)": 7.3, "r²SCAN-D4": 7.42, "B2GP-PLYP-D3(BJ)": 7.81}, {"member": "Rh(MeCp)(CO)", "note": "The triplet of Rh(MeCp)(CO) lies too close to its singlet to be sure of its spin.", "ωB97M-V": 6.83, "PBE0-D3(BJ)": 6.76, "r²SCAN-D4": 6.73, "B2GP-PLYP-D3(BJ)": 6.89}, {"member": "Ir(MeCp)(CO)", "note": "The singlet of Ir(MeCp)(CO) lies too close to its triplet to be sure of its spin.", "ωB97M-V": 6.96, "PBE0-D3(BJ)": 6.99, "r²SCAN-D4": 7.08, "B2GP-PLYP-D3(BJ)": 6.93}], "agreement": {"margin": 0.05, "all methods": {"on_each_member's_sign": {"agree": 5, "disagree": 0}, "on_each_pair's_order": {"agree": 8, "disagree": 1, "too_close_to_tell": 1}}, "PBE0-D3(BJ) against ωB97M-V": {"on_each_member's_sign": {"agree": 5, "disagree": 0}, "on_each_pair's_order": {"agree": 9, "disagree": 0, "too_close_to_tell": 1}, "mean_difference": -0.022, "mean_absolute_difference_as_percent_of_the_mean_size": 0.5, "mean_absolute_difference_in_changes_between_members_as_percent_of_their_mean_size": 10.3}, "r²SCAN-D4 against ωB97M-V": {"on_each_member's_sign": {"agree": 5, "disagree": 0}, "on_each_pair's_order": {"agree": 9, "disagree": 0, "too_close_to_tell": 1}, "mean_difference": 0.028, "mean_absolute_difference_as_percent_of_the_mean_size": 1.2, "mean_absolute_difference_in_changes_between_members_as_percent_of_their_mean_size": 24.7}, "B2GP-PLYP-D3(BJ) against ωB97M-V": {"on_each_member's_sign": {"agree": 5, "disagree": 0}, "on_each_pair's_order": {"agree": 8, "disagree": 0, "too_close_to_tell": 2}, "mean_difference": 0.05, "mean_absolute_difference_as_percent_of_the_mean_size": 2.8, "mean_absolute_difference_in_changes_between_members_as_percent_of_their_mean_size": 75.3}, "CCSD(T) against ωB97M-V": {"on_each_member's_sign": {"agree": 2, "disagree": 0}, "on_each_pair's_order": {"agree": 0, "disagree": 0, "too_close_to_tell": 1}, "mean_difference": -0.005, "mean_absolute_difference_as_percent_of_the_mean_size": 1.8, "mean_absolute_difference_in_changes_between_members_as_percent_of_their_mean_size": null}}}, {"quantity": "the adiabatic ionisation energy, in eV", "methods_and_checks": ["Single points in PySCF, in a triple-zeta basis with diffuse functions (quadruple zeta for CCSD(T)), on ωB97X-D3(BJ) structures, with a shared spin–orbit shift and, unless the value is vertical, zero-point energy. A member may never have been made. Each ion has the lowest form that any start reached. Other isomers weren't searched for, and may lie lower. The check that follows covers only the members that are marked as within it. On 23 measured adiabatic ionisation energies of transition metals' compounds (small oxides, carbonyls, Cp compounds and three monofluorides), ωB97M-V is off by a mean of 0.22 eV (2.9%), which passes the limit of 5% that was set beforehand, as do its trends."], "members": [{"member": "Mo(MeCp)(CO)", "note": "It's within the check. The sextet of Mo(MeCp)(CO) lies too close to its doublet to be sure of its spin. In the reference determinant of B2GP-PLYP-D3(BJ), Mo(MeCp)(CO) is a mixture of spins (⟨S²⟩ is 0.92, against 0.75 for a pure doublet), which makes B2GP-PLYP-D3(BJ) less sure.", "ωB97M-V": 6.21, "PBE0-D3(BJ)": 6.24, "r²SCAN-D4": 6.28, "B2GP-PLYP-D3(BJ)": 6.33, "CCSD(T)": 6.37}, {"member": "Mn(MeCp)(CO)", "note": "It's within the check. In the reference determinant of CCSD(T), Mn(MeCp)(CO) is a mixture of spins (⟨S²⟩ is 6.59, against 6.00 for a pure quintet), which makes CCSD(T) and B2GP-PLYP-D3(BJ) less sure.", "ωB97M-V": 6.01, "PBE0-D3(BJ)": 6.1, "r²SCAN-D4": 6.33, "B2GP-PLYP-D3(BJ)": 5.73, "CCSD(T)": 5.94}, {"member": "Co(MeCp)(CO)", "note": "It's within the check. The methods disagree on the spin of Co(MeCp)(CO)⁺: the doublet is lower in r²SCAN-D4 and B2GP-PLYP-D3(BJ), by up to 0.31 eV. The relaxed Co(MeCp)(CO)⁺ is taken as the quartet in every method. In the reference determinant of B2GP-PLYP-D3(BJ), Co(MeCp)(CO) is a mixture of spins (⟨S²⟩ is 2.17, against 2.00 for a pure triplet), which makes B2GP-PLYP-D3(BJ) less sure.", "ωB97M-V": 7.06, "PBE0-D3(BJ)": 7.11, "r²SCAN-D4": 7.37, "B2GP-PLYP-D3(BJ)": 7.6}, {"member": "Rh(MeCp)(CO)", "note": "The triplet of Rh(MeCp)(CO) lies too close to its singlet to be sure of its spin.", "ωB97M-V": 6.59, "PBE0-D3(BJ)": 6.6, "r²SCAN-D4": 6.64, "B2GP-PLYP-D3(BJ)": 6.75}, {"member": "Ir(MeCp)(CO)", "note": "The singlet of Ir(MeCp)(CO) lies too close to its triplet to be sure of its spin.", "ωB97M-V": 6.69, "PBE0-D3(BJ)": 6.74, "r²SCAN-D4": 6.87, "B2GP-PLYP-D3(BJ)": 6.69}], "agreement": {"margin": 0.05, "all methods": {"on_each_member's_sign": {"agree": 5, "disagree": 0}, "on_each_pair's_order": {"agree": 8, "disagree": 1, "too_close_to_tell": 1}}, "PBE0-D3(BJ) against ωB97M-V": {"on_each_member's_sign": {"agree": 5, "disagree": 0}, "on_each_pair's_order": {"agree": 10, "disagree": 0}, "mean_difference": 0.046, "mean_absolute_difference_as_percent_of_the_mean_size": 0.7, "mean_absolute_difference_in_changes_between_members_as_percent_of_their_mean_size": 7.0}, "r²SCAN-D4 against ωB97M-V": {"on_each_member's_sign": {"agree": 5, "disagree": 0}, "on_each_pair's_order": {"agree": 9, "disagree": 0, "too_close_to_tell": 1}, "mean_difference": 0.186, "mean_absolute_difference_as_percent_of_the_mean_size": 2.9, "mean_absolute_difference_in_changes_between_members_as_percent_of_their_mean_size": 30.2}, "B2GP-PLYP-D3(BJ) against ωB97M-V": {"on_each_member's_sign": {"agree": 5, "disagree": 0}, "on_each_pair's_order": {"agree": 9, "disagree": 1}, "mean_difference": 0.108, "mean_absolute_difference_as_percent_of_the_mean_size": 3.4, "mean_absolute_difference_in_changes_between_members_as_percent_of_their_mean_size": 69.8}, "CCSD(T) against ωB97M-V": {"on_each_member's_sign": {"agree": 2, "disagree": 0}, "on_each_pair's_order": {"agree": 1, "disagree": 0}, "mean_difference": 0.045, "mean_absolute_difference_as_percent_of_the_mean_size": 1.9, "mean_absolute_difference_in_changes_between_members_as_percent_of_their_mean_size": 115.0}}}, {"quantity": "the adiabatic electron affinity, in eV", "methods_and_checks": ["Single points in PySCF, in a triple-zeta basis with diffuse functions (quadruple zeta for CCSD(T)), on ωB97X-D3(BJ) structures, with a shared spin–orbit shift and, unless the value is vertical, zero-point energy. A member may never have been made. Each ion has the lowest form that any start reached. Other isomers weren't searched for, and may lie lower. The check that follows covers only the members that are marked as within it. On 36 measured adiabatic electron affinities of transition metals' compounds (mostly oxides and carbonyls, with only two halides), ωB97M-V is off by a mean of 0.20 eV (9.8%), which passes the limit of 12% that was set beforehand, as do its trends."], "members": [{"member": "Mo(MeCp)(CO)", "note": "It's within the check. The methods disagree on the spin of Mo(MeCp)(CO)⁻: the quintet is lower in ωB97M-V, by up to 0.09 eV. The relaxed Mo(MeCp)(CO)⁻ is taken as the triplet in every method. The methods disagree on the spin of Mo(MeCp)(CO)⁻: the singlet is lower in B2GP-PLYP-D3(BJ), by up to 0.07 eV. The relaxed Mo(MeCp)(CO)⁻ is taken as the triplet in every method. Its own record has more doubts.", "ωB97M-V": 0.65, "PBE0-D3(BJ)": 0.74, "r²SCAN-D4": 0.88, "B2GP-PLYP-D3(BJ)": 0.65, "CCSD(T)": 0.81}, {"member": "Mn(MeCp)(CO)", "note": "In the reference determinant of CCSD(T), Mn(MeCp)(CO) is a mixture of spins (⟨S²⟩ is 6.59, against 6.00 for a pure quintet), which makes CCSD(T) and B2GP-PLYP-D3(BJ) less sure. In ωB97M-V, Mn(MeCp)(CO)⁻ is a mixture of spins (⟨S²⟩ is 4.38, against 3.75 for a pure quartet), and no energy is corrected for that.", "ωB97M-V": 0.49, "PBE0-D3(BJ)": 0.59, "r²SCAN-D4": 0.86, "B2GP-PLYP-D3(BJ)": 0.47, "CCSD(T)": 0.67}, {"member": "Co(MeCp)(CO)", "note": "In the reference determinant of B2GP-PLYP-D3(BJ), Co(MeCp)(CO) is a mixture of spins (⟨S²⟩ is 2.17, against 2.00 for a pure triplet), which makes B2GP-PLYP-D3(BJ) less sure. In ωB97M-V, Co(MeCp)(CO)⁻ is a mixture of spins (⟨S²⟩ is 0.94, against 0.75 for a pure doublet), and no energy is corrected for that.", "ωB97M-V": 0.8, "PBE0-D3(BJ)": 0.77, "r²SCAN-D4": 1.02, "B2GP-PLYP-D3(BJ)": 0.36}, {"member": "Rh(MeCp)(CO)", "note": "The triplet of Rh(MeCp)(CO) lies too close to its singlet to be sure of its spin.", "ωB97M-V": 1.36, "PBE0-D3(BJ)": 1.42, "r²SCAN-D4": 1.55, "B2GP-PLYP-D3(BJ)": 1.53}, {"member": "Ir(MeCp)(CO)", "note": "The singlet of Ir(MeCp)(CO) lies too close to its triplet to be sure of its spin.", "ωB97M-V": 1.48, "PBE0-D3(BJ)": 1.51, "r²SCAN-D4": 1.55, "B2GP-PLYP-D3(BJ)": 1.76}], "agreement": {"margin": 0.05, "all methods": {"on_each_member's_sign": {"agree": 5, "disagree": 0}, "on_each_pair's_order": {"agree": 6, "disagree": 2, "too_close_to_tell": 2}}, "PBE0-D3(BJ) against ωB97M-V": {"on_each_member's_sign": {"agree": 5, "disagree": 0}, "on_each_pair's_order": {"agree": 9, "disagree": 0, "too_close_to_tell": 1}, "mean_difference": 0.05, "mean_absolute_difference_as_percent_of_the_mean_size": 6.5, "mean_absolute_difference_in_changes_between_members_as_percent_of_their_mean_size": 11.9}, "r²SCAN-D4 against ωB97M-V": {"on_each_member's_sign": {"agree": 5, "disagree": 0}, "on_each_pair's_order": {"agree": 8, "disagree": 0, "too_close_to_tell": 2}, "mean_difference": 0.216, "mean_absolute_difference_as_percent_of_the_mean_size": 22.6, "mean_absolute_difference_in_changes_between_members_as_percent_of_their_mean_size": 23.8}, "B2GP-PLYP-D3(BJ) against ωB97M-V": {"on_each_member's_sign": {"agree": 5, "disagree": 0}, "on_each_pair's_order": {"agree": 8, "disagree": 2}, "mean_difference": -0.002, "mean_absolute_difference_as_percent_of_the_mean_size": 19.0, "mean_absolute_difference_in_changes_between_members_as_percent_of_their_mean_size": 60.6}, "CCSD(T) against ωB97M-V": {"on_each_member's_sign": {"agree": 2, "disagree": 0}, "on_each_pair's_order": {"agree": 1, "disagree": 0}, "mean_difference": 0.17, "mean_absolute_difference_as_percent_of_the_mean_size": 29.8, "mean_absolute_difference_in_changes_between_members_as_percent_of_their_mean_size": 12.5}}}, {"quantity": "the peak of the total cross section for ionisation by electrons, in Å²", "methods_and_checks": ["The binary-encounter-Bethe (BEB) model, on PySCF's Hartree–Fock orbitals with its threshold moved to DFT's ionisation energy, or on G₀W₀'s levels from ωB97X-D3(BJ). Both have core potentials beyond Ne. On 1 measured peak cross section of a transition metal's compound, BEB on Hartree–Fock's levels is off by 0.30 Å² (2.0%), but that is too few to judge."], "members": [{"member": "Mo(MeCp)(CO)", "note": "The sextet of Mo(MeCp)(CO) lies too close to its doublet to be sure of its spin. In the reference determinant of B2GP-PLYP-D3(BJ), Mo(MeCp)(CO) is a mixture of spins (⟨S²⟩ is 0.92, against 0.75 for a pure doublet), which makes B2GP-PLYP-D3(BJ) less sure.", "BEB on Hartree–Fock's levels": 22.0, "BEB on G₀W₀'s levels": 26.2}, {"member": "Mn(MeCp)(CO)", "note": "In the reference determinant of CCSD(T), Mn(MeCp)(CO) is a mixture of spins (⟨S²⟩ is 6.59, against 6.00 for a pure quintet), which makes CCSD(T) and B2GP-PLYP-D3(BJ) less sure.", "BEB on Hartree–Fock's levels": 18.7, "BEB on G₀W₀'s levels": 22.0}, {"member": "Co(MeCp)(CO)", "note": "Hartree–Fock's electronic state is only partly like DFT's, so the sum on its levels is rougher than usual. In the reference determinant of B2GP-PLYP-D3(BJ), Co(MeCp)(CO) is a mixture of spins (⟨S²⟩ is 2.17, against 2.00 for a pure triplet), which makes B2GP-PLYP-D3(BJ) less sure.", "BEB on Hartree–Fock's levels": 18.4, "BEB on G₀W₀'s levels": 21.8}, {"member": "Rh(MeCp)(CO)", "note": "The triplet of Rh(MeCp)(CO) lies too close to its singlet to be sure of its spin.", "BEB on Hartree–Fock's levels": 21.5, "BEB on G₀W₀'s levels": 25.5}, {"member": "Ir(MeCp)(CO)", "note": "The singlet of Ir(MeCp)(CO) lies too close to its triplet to be sure of its spin.", "BEB on Hartree–Fock's levels": 21.3, "BEB on G₀W₀'s levels": 25.4}], "agreement": {"BEB on G₀W₀'s levels against BEB on Hartree–Fock's levels": {"on_each_member's_sign": {"agree": 5, "disagree": 0}, "on_each_pair's_order": {"agree": 10, "disagree": 0}, "mean_difference": 3.8, "mean_absolute_difference_as_percent_of_the_mean_size": 18.6, "mean_absolute_difference_in_changes_between_members_as_percent_of_their_mean_size": 25.0}}}, {"quantity": "the mean static electronic polarisability, in Å³", "methods_and_checks": ["ωB97M-V without its VV10 term, in PySCF, with all electrons in x2c-TZVPPall and diffuse functions. The polarisability is the electronic part alone, from the dipole in small static fields. The check that follows covers only the members that are marked as within it. On 16 measured polarisabilities (of hydrides, halides, three metallocenes and OsO4), ωB97M-V is off by a mean of 0.31 Å³ (3.6%), which passes the limit of 6% that was set beforehand, as do its trends."], "members": [{"member": "Mo(MeCp)(CO)", "note": "The sextet of Mo(MeCp)(CO) lies too close to its doublet to be sure of its spin. In the reference determinant of B2GP-PLYP-D3(BJ), Mo(MeCp)(CO) is a mixture of spins (⟨S²⟩ is 0.92, against 0.75 for a pure doublet), which makes B2GP-PLYP-D3(BJ) less sure.", "ωB97M-V": 18.2}, {"member": "Mn(MeCp)(CO)", "note": "In the reference determinant of CCSD(T), Mn(MeCp)(CO) is a mixture of spins (⟨S²⟩ is 6.59, against 6.00 for a pure quintet), which makes CCSD(T) and B2GP-PLYP-D3(BJ) less sure.", "ωB97M-V": 18.0}, {"member": "Co(MeCp)(CO)", "note": "In the reference determinant of B2GP-PLYP-D3(BJ), Co(MeCp)(CO) is a mixture of spins (⟨S²⟩ is 2.17, against 2.00 for a pure triplet), which makes B2GP-PLYP-D3(BJ) less sure.", "ωB97M-V": 16.2}, {"member": "Rh(MeCp)(CO)", "note": "The triplet of Rh(MeCp)(CO) lies too close to its singlet to be sure of its spin.", "ωB97M-V": 17.2}, {"member": "Ir(MeCp)(CO)", "note": "The singlet of Ir(MeCp)(CO) lies too close to its triplet to be sure of its spin.", "ωB97M-V": 18.0}]}]}